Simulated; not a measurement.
{"formula": "RbTlSiTe2S", "space_group": "C2/m", "property": "band gap", "method": {"name": "HSE06, without phonons or spin–orbit coupling, but for the values that name the coupling", "program": "dft", "known_error": "In our tests on 150 semiconductors to which it gave 1 to 4 eV, HSE06 missed the measured gap by 0.3 eV on average, and was up to about 1 eV too narrow in ionic ones."}, "notes": ["HSE06's band edges were sought on its k-mesh, at points where the ground state's bands lie at or near their edges, and where its own levels pointed to a narrower gap. So a place that symmetry doesn't fix is usually taken from those bands, and is only rough.", "The change that spin–orbit coupling makes to the gap is from HSE06 made self-consistent with it.", "In our tests on 16 gaps under 4 eV, HSE06 with the coupling was 0.2 eV narrower than measured on average, and it can be 1 eV narrower in an ionic crystal.", "Coordinates of k are in the reciprocal axes of the conventional cell."], "values": {"band_gap_eV": 2.23, "gap_type": "indirect", "valence_top_at": "near k = (0.03, 0.54, −0.34)", "conduction_bottom_at": "near k = (1, 0.25, 0)", "least_direct_gap_eV": 2.32, "least_direct_gap_at": "near k = (0, 0.59, 0)", "band_gap_with_spin_orbit_eV": 2.1, "least_direct_gap_with_spin_orbit_eV": 2.16}, "structure": {"cell": {"a": 13.946, "b": 7.069, "c": 10.349, "beta": 127.09}, "sites": [["Rb", "4i", 0.2428, 0, 0.8511], ["Tl", "4i", 0.3901, 0, 0.617], ["Si", "4i", 0.1041, 0, 0.1724], ["Te", "4i", 0.0909, 0, 0.399], ["Te", "4i", 0.3127, 0, 0.2584], ["S", "4g", 0, 0.2293, 0]], "relaxed_in": "r²SCAN+rVV10", "starting_structure": "a calculated one from the Open Quantum Materials Database"}, "ground_state": {"method": "r²SCAN+rVV10", "program": "dft", "energy_above_hull_meV_per_atom": 8, "band_gap_eV": 1.86, "band_gap_with_spin_orbit_eV": 1.75, "magnetic_order": "none"}, "run_times": {"this_property": ["HSE06 single point with band energies, 2 runs (12 atoms): 22 s (12 k-points, bands at 5 k-points) and 37 s (30 k-points, bands at 9 k-points) on 16 vCPUs (Intel Xeon).", "HSE06+SOC single point with band energies (12 atoms, 12 k-points, bands at 5 k-points): 75 s on 32 vCPUs (Intel Xeon).", "Together these used 56 vCPU-minutes."]}}